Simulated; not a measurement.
{"material": "amorphous As₄₇Se₅₃", "family": "selector and phase-change alloys", "design": {"base": "As", "second": "Se", "second_percent": 53, "third": null, "third_percent": 0, "fourth": null, "fourth_percent": 0}, "nominal_atomic_percent": {"As": 47.0, "Se": 53.0}, "method": "One cell of this glass, which learned potentials quenched from the melt and DFT then relaxed. One cell's values scatter about the glass's. The melts were cooled under a load, which was chosen to bring six trial glasses near their measured densities. So fast a quench leaves more disorder than a real glass has, and the composition may really crystallise or unmix. VASP then calculated the cells in r²SCAN+rVV10 at one k-point, without spin. A cell counts as relaxed if no force is over 0.15 eV/Å. A learned potential proposes how the ions follow a strain or a field, and directions in which it slides are pinned. That can leave one cell's modulus a fifth too high. The moduli are Voigt's averages, an upper bound. Neighbours are counted within 0.4 Å of the sum of their covalent radii but not across four-membered rings, and their means are over the atoms. The mean bond length averages each kind of bond's median. The formation energy is from the elements' crystals and molecules, whose runs had their own cutoff and k-meshes, with no correction. The electrons' responses are plain r²SCAN's. The spectrum is of independent electrons on a finer mesh, with the empty bands raised by HSE06's shift. Tauc's line is fitted where α is 100,000 to 400,000 per cm. The index is at 1550 nm, from that spectrum alone. The index leaves out the defects' absorption, below the Tauc gap or under 0.25 eV in r²SCAN. A nearly gapless cell's index can be a fifth from the others'.", "check_against_measurements": {"summary": "Against measurements on chalcogenide films and glasses, this method's mean error, and its root-mean-square error in a change, were: density 3% low and 4% (32 cases, and 1 with no value); Young's modulus 14% low and 20% (32 cases); index 7% high and 11% (18 cases); dielectric constant κ 4% high and 24% (8 cases, and 2 with no value); Tauc gap 22% low and 29% (27 cases). Over amorphous materials of all sorts, they were 1% high and 2% for 50 bond lengths, and 1% high and 13% for 53 coordination numbers. Between like materials the Tauc gap did no better than predicting no change. There were too few cases to judge dielectric constant κ. No formation energy or thermal conductivity was compared.", "properties": {"density": {"bar": "met", "least_change_taken_as_resolved": "10%"}, "Young's modulus": {"bar": "missed, with an error in a change of 20%, against a bar of 13% and 44% for predicting no change", "least_change_taken_as_resolved": "22%"}, "refractive index": {"bar": "missed, with an error in a change of 11%, against a bar of 3.5% and 22% for predicting no change", "least_change_taken_as_resolved": "13%"}, "mean bond length": {"bar": "missed, with an error in a change of 2.7% among films, against a bar of 2% and 22% for predicting no change", "least_change_taken_as_resolved": "4%"}, "mean coordination number": {"bar": "missed, with an error in a change of 13% (15% among films), against a bar of 10% and 69% for predicting no change", "least_change_taken_as_resolved": "17%"}}, "failed": {"Tauc gap, between like materials": "an error in a change of 29%, against a bar of 9% and 24% for predicting no change"}}, "atoms_in_the_cell": {"As": 48, "Se": 54}, "density_g_per_cm3": 4.418, "youngs_modulus_gpa": 13.41, "mean_coordination": 2.471, "mean_bond_length_angstrom": 2.433, "formation_energy_ev_per_atom": -0.035, "bulk_modulus_gpa": 11.973, "shear_modulus_gpa": 5.106, "failures": [], "structure_from_the_learned_potential": {"cubic_cell_side_angstrom": 14.256, "positions_angstrom": {"As": [[6.508, 1.252, 1.676], [5.754, 7.652, 1.442], [9.183, 4.793, 12.991], [11.842, 8.869, 3.44], [6.13, 6.588, 11.953], [0.996, 13.889, 1.604], [9.442, 13.341, 12.294], [13.386, 11.879, 3.924], [7.958, 5.569, 8.451], [3.102, 4.259, 11.226], [10.333, 3.283, 4.145], [2.061, 7.022, 4.851], [9.367, 7.397, 7.53], [6.825, 11.293, 5.26], [11.767, 8.397, 9.149], [12.728, 12.508, 14.029], [4.692, 7.252, 9.955], [11.012, 4.123, 8.981], [12.371, 11.509, 10.034], [5.754, 13.549, 9.199], [8.782, 9.348, 0.094], [5.765, 0.406, 5.199], [2.915, 0.819, 10.264], [8.971, 3.284, 0.719], [0.395, 4.403, 13.574], [12.001, 7.189, 12.517], [8.033, 0.506, 6.288], [6.669, 7.629, 5.67], [2.872, 0.808, 2.759], [9.005, 6.896, 5.113], [11.928, 0.264, 2.947], [12.227, 5.526, 2.065], [12.603, 13.813, 5.287], [12.211, 2.019, 8.398], [3.885, 9.71, 13.516], [11.252, 1.991, 11.838], [4.369, 9.519, 7.444], [0.821, 10.132, 1.593], [0.529, 13.7, 8.758], [6.545, 11.327, 12.142], [2.141, 10.249, 6.612], [3.187, 3.647, 4.726], [2.716, 7.051, 7.24], [2.019, 4.783, 7.892], [14.165, 5.178, 9.168], [1.144, 0.709, 13.564], [2.523, 11.942, 1.643], [1.948, 13.898, 6.761]], "Se": [[11.017, 0.543, 9.892], [10.378, 7.215, 10.769], [10.532, 10.448, 8.904], [6.136, 2.346, 3.797], [6.596, 3.308, 0.441], [3.981, 5.843, 4.008], [0.294, 5.794, 1.32], [6.172, 12.915, 3.603], [4.314, 0.708, 0.841], [12.527, 5.262, 7.422], [13.375, 9.424, 10.703], [13.852, 2.314, 0.25], [14.11, 2.773, 9.708], [5.511, 4.369, 11.198], [7.465, 12.027, 10.032], [2.757, 3.916, 13.607], [2.24, 8.497, 0.578], [13.958, 10.456, 13.763], [5.019, 11.804, 6.767], [10.546, 0.647, 13.734], [13.829, 13.739, 12.231], [4.159, 9.599, 9.884], [11.032, 8.381, 0.122], [6.206, 5.548, 6.793], [10.896, 11.465, 12.814], [7.593, 12.851, 13.734], [2.404, 12.743, 9.97], [0.312, 0.937, 5.465], [12.887, 9.984, 5.299], [5.617, 10.016, 0.946], [3.312, 1.33, 7.848], [5.12, 0.604, 11.167], [9.129, 4.761, 2.644], [8.024, 7.213, 0.862], [9.051, 2.952, 11.413], [7.212, 1.054, 8.487], [9.224, 3.771, 7.459], [1.064, 4.211, 5.771], [2.875, 9.309, 4.485], [7.495, 8.886, 7.584], [8.093, 9.463, 12.016], [9.504, 9.015, 4.158], [2.065, 3.068, 2.686], [8.66, 12.46, 6.318], [0.858, 8.475, 7.633], [11.586, 4.881, 13.157], [2.581, 6.61, 10.939], [13.617, 11.836, 7.933], [12.565, 6.719, 4.168], [11.268, 12.182, 2.781], [4.632, 6.638, 13.818], [3.084, 11.948, 13.589], [12.569, 3.418, 3.224], [9.696, 1.074, 3.364]]}}, "structure_relaxed_by_dft": {"cubic_cell_side_angstrom": 14.35, "positions_angstrom": {"As": [[6.468, 1.251, 1.708], [5.729, 7.737, 1.332], [9.113, 4.782, 13.184], [11.947, 8.916, 3.503], [6.21, 6.609, 11.908], [0.973, 13.968, 1.617], [9.512, 13.521, 12.432], [13.485, 11.973, 3.871], [7.988, 5.475, 8.487], [3.137, 4.281, 11.179], [10.497, 3.457, 4.152], [2.068, 7.135, 4.766], [9.414, 7.365, 7.693], [7.014, 11.384, 5.447], [11.79, 8.361, 9.265], [12.821, 12.562, 14.099], [4.819, 7.285, 9.907], [11.104, 4.066, 9.014], [12.467, 11.523, 10.081], [5.787, 13.76, 9.314], [8.76, 9.462, 0.033], [5.926, 0.324, 5.302], [2.835, 0.737, 10.397], [8.892, 3.303, 0.838], [0.338, 4.389, 13.536], [11.977, 7.215, 12.683], [8.171, 0.557, 6.469], [6.791, 7.541, 5.675], [2.837, 0.82, 2.77], [9.209, 6.911, 5.237], [12.002, 0.346, 3.065], [12.282, 5.691, 2.022], [12.759, 13.853, 5.345], [12.378, 1.992, 8.53], [3.861, 9.779, 13.549], [11.228, 2.102, 11.961], [4.503, 9.644, 7.454], [0.854, 10.199, 1.67], [0.57, 13.663, 8.786], [6.596, 11.475, 12.221], [2.235, 10.335, 6.673], [3.061, 3.674, 4.691], [2.731, 7.094, 7.156], [1.959, 4.829, 7.752], [14.271, 5.25, 9.127], [1.163, 0.671, 13.661], [2.554, 12.039, 1.601], [1.996, 14.013, 6.798]], "Se": [[11.166, 0.572, 10.053], [10.406, 7.143, 10.899], [10.609, 10.437, 8.971], [6.097, 2.28, 3.863], [6.513, 3.364, 0.581], [3.994, 5.841, 4.026], [0.252, 5.825, 1.19], [6.509, 12.97, 3.718], [4.293, 0.619, 0.865], [12.561, 5.229, 7.443], [13.388, 9.42, 10.832], [13.929, 2.296, 0.171], [14.176, 2.903, 9.903], [5.56, 4.362, 11.235], [7.54, 12.243, 10.148], [2.714, 3.988, 13.573], [2.279, 8.576, 0.61], [13.988, 10.435, 13.953], [5.09, 11.913, 6.828], [10.71, 0.676, 13.865], [14.029, 13.715, 12.31], [4.34, 9.653, 9.9], [11.047, 8.572, 0.076], [6.296, 5.441, 6.745], [10.965, 11.588, 12.867], [7.66, 12.953, 13.857], [2.446, 12.737, 10.017], [0.329, 0.958, 5.533], [12.996, 10.101, 5.301], [5.674, 10.118, 0.825], [3.308, 1.316, 7.987], [5.046, 0.627, 11.301], [9.131, 4.845, 2.695], [8.039, 7.336, 0.88], [8.982, 2.941, 11.584], [7.268, 1.176, 8.628], [9.312, 3.73, 7.479], [0.917, 4.312, 5.65], [2.943, 9.413, 4.507], [7.481, 8.803, 7.634], [8.146, 9.581, 12.044], [9.64, 9.075, 4.359], [2.057, 3.077, 2.59], [8.786, 12.599, 6.57], [0.97, 8.609, 7.733], [11.503, 4.91, 13.4], [2.656, 6.623, 10.807], [13.757, 11.787, 7.965], [12.703, 6.783, 4.205], [11.325, 12.395, 2.786], [4.69, 6.7, 13.763], [2.979, 11.98, 13.609], [12.593, 3.482, 2.921], [9.807, 1.19, 3.616]]}}, "run_times": ["melt and quench on a learned NEP in LAMMPS, and an anneal on PET-MAD-S 1.6, 6 runs (98 to 102 atoms): 699 to 1,343 s each on 4 vCPUs (AMD EPYC, Intel Xeon).", "r²SCAN+rVV10 relaxation in VASP, 6 runs (98 to 102 atoms): 625 to 914 s each on 16 vCPUs (AMD EPYC, Intel Xeon).", "r²SCAN response to a field in VASP, 4 runs (98 to 102 atoms): 1,065 to 1,779 s each on 16 vCPUs (AMD EPYC, Intel Xeon).", "r²SCAN+rVV10 force constants in VASP, 4 runs (98 to 102 atoms): 441 to 704 s each on 16 vCPUs (AMD EPYC).", "r²SCAN+rVV10 elastic constants in VASP, 6 runs (98 to 102 atoms): 592 to 1,325 s each on 16 vCPUs (AMD EPYC, Intel Xeon).", "HSE06 levels in VASP, 4 runs (98 to 102 atoms): 174 to 189 s each on 16 vCPUs (AMD EPYC, Intel Xeon).", "r²SCAN optical spectrum in VASP, 4 runs (98 to 102 atoms): 357 to 457 s each on 16 vCPUs (Intel Xeon)."]}